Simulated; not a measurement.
{"formula": "YZn5", "space_group": "P6/mmm", "property": "Bader charges", "method": {"name": "r²SCAN, with Bader's analysis of the density", "program": "our DFT code", "known_error": "In our tests on over 100 crystals, our DFT code's and VASP's mean charges of an element differed by 0.01 e in the median, and by about 0.3 e at most, in perchlorates, where our DFT code's match a calculation with all the electrons."}, "notes": ["Sites are numbered by element in the order of the structure's list, and are given only where an element's atoms differ by 0.05 e or more.", "A Bader charge is not an oxidation state: in a salt it's usually smaller, and in an alloy it also counts how the atoms share the space.", "Our own script averages the atoms' charges, and gives any maximum of the density on a bond between two like atoms of a non-metal or metalloid to those atoms.", "Electrons between the atoms, as in an electride, count as an atom's unless the density has a maximum there."], "caution": "The crystal's structure or ground state is in some doubt; see the notes after the results.", "structure": {"cell": {"a": 4.219, "c": 6.671}, "sites": [["Y", "1a", 0, 0, 0], ["Zn", "1b", 0, 0, 0.5], ["Zn", "4h", "1/3", "2/3", 0.2943]], "relaxed_in": "r²SCAN", "starting_structure": "a calculated one from the Alexandria database"}, "values": {"mean_charges_e": {"Y": 1.66, "Zn": -0.33}, "charges_of_unlike_sites_e": {"Zn1": -0.01, "Zn2": -0.41}, "mean_basin_volumes_Å3": {"Y": 16.6, "Zn": 17.2}}, "ground_state": {"method": "r²SCAN", "program": "our DFT code", "energy_above_hull_meV_per_atom": 65, "magnetic_order": "none"}, "notes_on_the_results": {"notes": ["The remaining notes are on the crystal's structure and ground state.", "The crystal's relaxation began in space group C2/m with 6 atoms in the primitive cell, and ended within 0.03 Å of the higher symmetry of space group P6/mmm.", "The crystal lies 65 meV per atom above another structure of this formula, one from the Materials Project in space group P6/mmm too but with its atoms arranged differently."]}, "run_times": {"this_property": ["Our DFT code, r²SCAN single point with Bader charges (6 atoms, 1,008 k-points): 55 s on 4 vCPUs (Intel Xeon)."]}}